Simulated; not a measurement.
{"material": "P4/mmm MnIr(101) on Fm-3m ZrB₁₂(111)", "family": "joints between two conductors", "design": {"substrate": "ZrB12", "film": "MnIr", "fit": 1}, "method": "One abrupt interface between two stoichiometric slabs in vacuum, at 0 K, with the film strained to the substrate. Indices are on the axes of each space group's standard setting. Each crystal was relaxed beforehand in r²SCAN+rVV10 in VASP. The learned potential PET-MAD ranked its faces and endings, and with D3 chose the arrangement, and but for magnetic metals and some other magnets set the film's thinning and inner displacements and each slab's far face, which DFT holds as they are. r²SCAN+rVV10 in our DFT code (PAW, 480 eV, dipole correction) relaxed up to 6 Å on each side of the interface, and the same atoms of each slab alone, for up to three pairs of endings. The values are those of the pair with the highest work of separation less the cost of its two cuts, which is the potential's less what the bare slabs gain in DFT.", "check_against_measurements": {"summary": "The works were compared with published values for 30 pairs. The 6 pairs of solid elements, whose values rest on estimated surface energies, were 0.27 J/m² off (root mean square), but the 24 of a metal on a carbide, nitride or boride, mostly measured as liquid drops and then raised by 28% (the median by which the solid metals' calculated surface energies exceed their liquids' measured surface tensions), were 1.3 J/m² too high on average, and their differences hardly beat predicting none (1.15 against 1.26 J/m²). The work functions of 41 faces, nearly all of elements, were 0.31 eV off, and 0.11 eV too low on average. Works between other compounds, and the distance, are unchecked. About a fifth of the library was added after this comparison: most of its magnets, ordered alloys and semimetals, every crystal of over 24 atoms, and those with Pr, Nd or a noble gas.", "properties": {"work of separation": {"bar": "missed, with an error in a change of 1.18 J/m², against a bar of 0.45 and 1.44 for predicting no change", "least_change_taken_as_resolved": "1.45 J/m²"}, "contact potential": {"bar": "missed, with an error in a change of 0.41 eV, against a bar of 0.30 and 0.82 for predicting no change", "least_change_taken_as_resolved": "0.45 eV"}}}, "warnings": ["r²SCAN often makes a magnetic metal's moments too large, as it may MnIr's.", "Nothing tests how far the two crystals would react in time, or whether this interface could be grown. Other faces, endings or oxygen contents can give very different values."], "substrate": {"formula": "ZrB12", "space_group": "Fm-3m", "lattice_lengths_A": [7.388, 7.388, 7.388], "face": "(111)", "cells_in_the_ending": 1, "outer_planes_before_relaxing": "B₆, B₃ at 1.4 Å, Zr at 2.1 Å, B₃ at 2.8 Å", "on_the_relaxed_bare_face": "each element's outermost atom lies at a depth of 0.0 Å for B and 2.4 Å for Zr", "bare_work_function_eV": 6.09}, "film": {"formula": "MnIr", "space_group": "P4/mmm", "lattice_lengths_A": [2.728, 2.728, 3.598], "face": "(101)", "cells_in_the_ending": 1, "outer_planes_before_relaxing": "Mn₂Ir₂, Mn₂Ir₂ at 2.2 Å", "on_the_relaxed_bare_face": "each element's outermost atom lies at a depth of 0.0 Å for Mn and 0.1 Å for Ir", "note": "The lattice lengths are the unstrained crystal's, and the bare levels the strained film's.", "bare_work_function_eV": 5.12}, "fit": "1 cell of MnIr(101) on 1 of ZrB₁₂(111), with [11-1] along [10-1], in 23.6 Å² and 63 atoms; the film is strained by +0.2% and −4.3% in the plane and +2.2% along its normal", "values": {"work_of_separation_J_per_m2": 5.56, "shortest_distance_across_A": 2.16, "contact_potential_eV": -0.97}, "standard_errors": {}, "definitions": {"work_of_separation_J_per_m2": "The energy to part the interface into two relaxed slabs, with the film still strained.", "shortest_distance_across_A": "The shortest distance between an atom of the substrate and one of the film.", "contact_potential_eV": "The film's work function less the substrate's, on the bare faces that join."}, "search": ["the learned potential PET-MAD, with D3's dispersion, relaxed 32 placings of 2 pairs of endings, and has a work of separation of 6.44 J/m² for this one", "ZrB₁₂ ends, before relaxing and in one cell of its face, in B₆, B₃ at 1.4 Å, Zr at 2.1 Å, B₃ at 2.8 Å", "MnIr ends, before relaxing and in one cell of its face, in Mn₂Ir₂, Mn₂Ir₂ at 2.2 Å", "MnIr's (101) is (111) on the fcc-like axes that are often used for it", "the potential has no spin, and was given V in place of Mn", "in the search, magnetic MnIr kept its bulk's structure throughout"], "other_endings": ["in the same DFT with ZrB₁₂ ending in B₃, Zr at 0.7 Å, B₃ at 1.4 Å, B₆ at 2.8 Å, which ranks 0.35 J/m² behind: contact potential −0.24 eV and work of separation 5.24 J/m², with a bare work function of 5.36 eV for ZrB₁₂ and Ir–B nearest across (its joined cell's furthest atom, of Mn, moved 0.20 Å)"], "bonding": "shortest distance across 2.16 Å (Ir–B, the film's atom first); contacts within 1.17 times their covalent radii and 0.7 Å of both atoms' shortest: Ir–B 25.4 per nm² at 2.16–2.30 Å, Mn–B 25.4 per nm² at 2.17–2.54 Å", "magnetism": ["bulk MnIr is antiferromagnetic, with 3.4 µB on Mn, which came lowest from 6 collinear starts in VASP's r²SCAN before it was relaxed, by 252 meV for each magnetic atom; longer and non-collinear orders weren't tried, and the real crystal's may differ", "in our DFT code's spheres, which differ from VASP's, its magnetic atoms nearest the interface have 2.9 µB on Mn, against 3.8 µB on Mn at the bare face; inside the slab they have 3.2 µB on Mn", "MnIr's cells are counted as magnetic ones, and its slab's moments needn't cancel", "with spins started as in the bulk, the joined cell has −0.1 µB, and its parts 0.0"], "moments_of_the_structures_atoms_bohr_magnetons": [-0.0, -0.0, -0.0, 0.01, 0.0, -0.0, -0.0, 0.0, 0.0, 0.0, 0.0, 0.0, 0.0, 0.0, 0.0, 0.0, -0.0, 0.0, 0.0, 0.0, -0.0, 0.0, 0.0, 0.0, 0.0, -0.0, 0.0, 0.0, 0.0, 0.01, -0.01, 0.0, 0.0, 0.01, -0.02, 0.0, 0.0, -0.02, 0.01, 3.72, 0.0, -3.72, 0.0, 3.37, -0.0, -3.37, -0.0, 3.25, 0.0, -3.25, 0.0, 3.26, -0.0, -3.28, -0.0, 3.28, -0.01, -3.33, -0.01, 2.91, 0.01, -2.94, 0.01], "structure": {"cell_A": [[5.224, 0.0, 0.0], [-2.612, 4.524, 0.0], [0.0, 0.0, 38.4]], "symbols": "B B B Zr B B B B B B B B B B B B Zr B B B B B B B B B B B B Zr B B B B B B B B B Mn Ir Mn Ir Mn Ir Mn Ir Mn Ir Mn Ir Mn Ir Mn Ir Mn Ir Mn Ir Mn Ir Mn Ir", "substrate_atoms": 39, "positions_from_the_learned_potential_A": [[1.81, 1.98, 7.07], [2.62, 0.59, 7.07], [3.42, 1.98, 7.07], [5.22, 0.01, 7.86], [0.87, 2.52, 8.31], [-0.0, 4.02, 8.31], [-0.87, 2.52, 8.32], [3.45, 3.02, 9.77], [1.77, 3.02, 9.77], [4.34, 1.48, 9.77], [3.5, 0.02, 9.77], [0.88, 1.48, 9.77], [1.72, 0.02, 9.77], [-0.89, 3.53, 11.22], [-0.0, 1.99, 11.22], [0.89, 3.53, 11.22], [2.61, 1.51, 11.9], [-1.73, 4.01, 12.59], [-0.0, 1.02, 12.59], [1.73, 4.01, 12.59], [3.45, -0.0, 14.03], [1.77, -0.0, 14.03], [1.73, 2.99, 14.03], [0.89, 1.54, 14.03], [-1.73, 2.99, 14.03], [-0.89, 1.54, 14.03], [4.34, 0.51, 15.53], [2.6, 3.5, 15.48], [0.88, 0.51, 15.48], [-0.01, 3.03, 15.91], [3.54, 0.98, 16.99], [2.58, 2.51, 16.84], [1.73, 1.02, 16.84], [1.13, 1.24, 18.49], [-0.62, 1.36, 18.51], [-0.54, 4.33, 18.03], [-1.42, 2.81, 18.02], [1.12, 4.36, 18.5], [2.1, 2.91, 18.5], [1.66, 2.05, 31.33], [-0.96, 2.05, 31.33], [-2.26, 4.31, 31.33], [0.35, 4.31, 31.33], [-0.83, 3.49, 29.11], [1.78, 3.49, 29.11], [3.09, 1.22, 29.11], [0.47, 1.22, 29.11], [4.52, 0.4, 26.89], [1.9, 0.4, 26.89], [0.6, 2.66, 26.89], [3.21, 2.66, 26.89], [2.03, 1.83, 24.67], [-0.58, 1.83, 24.67], [-1.89, 4.1, 24.67], [0.72, 4.1, 24.67], [-0.46, 3.27, 22.44], [2.15, 3.27, 22.44], [3.46, 1.01, 22.44], [0.85, 1.01, 22.44], [4.89, 0.18, 20.22], [2.28, 0.18, 20.22], [0.97, 2.44, 20.22], [3.58, 2.44, 20.22]], "relaxed_positions_A": [[1.81, 1.98, 7.07], [2.62, 0.59, 7.07], [3.42, 1.98, 7.07], [5.22, 0.01, 7.86], [0.87, 2.52, 8.31], [-0.0, 4.02, 8.31], [-0.87, 2.52, 8.32], [3.45, 3.02, 9.77], [1.77, 3.02, 9.77], [4.34, 1.48, 9.77], [3.5, 0.02, 9.77], [0.88, 1.48, 9.77], [1.72, 0.02, 9.77], [-0.89, 3.53, 11.22], [-0.0, 1.99, 11.22], [0.89, 3.53, 11.22], [2.61, 1.51, 11.9], [-1.73, 4.01, 12.59], [0.0, 1.02, 12.59], [1.73, 4.01, 12.59], [3.45, 0.0, 14.03], [1.77, 0.0, 14.03], [1.73, 2.99, 14.03], [0.89, 1.54, 14.03], [-1.73, 2.99, 14.03], [-0.89, 1.54, 14.03], [4.31, 0.53, 15.53], [2.58, 3.51, 15.48], [0.86, 0.52, 15.48], [0.05, 2.99, 16.02], [3.52, 0.99, 16.99], [2.56, 2.52, 16.84], [1.71, 1.04, 16.84], [1.07, 1.31, 18.5], [-0.66, 1.39, 18.46], [-0.62, 4.36, 18.05], [-1.48, 2.87, 18.04], [1.08, 4.39, 18.46], [2.01, 2.93, 18.5], [1.71, 2.02, 31.26], [-0.9, 2.02, 31.26], [-2.21, 4.29, 31.26], [0.4, 4.29, 31.26], [-0.78, 3.46, 29.03], [1.83, 3.46, 29.03], [3.14, 1.2, 29.03], [0.53, 1.2, 29.03], [4.57, 0.37, 26.81], [1.96, 0.37, 26.81], [0.65, 2.63, 26.81], [3.26, 2.63, 26.81], [2.05, 1.82, 24.63], [-0.56, 1.83, 24.63], [-1.86, 4.09, 24.63], [0.74, 4.09, 24.63], [-0.47, 3.28, 22.4], [2.15, 3.28, 22.44], [3.45, 1.02, 22.41], [0.84, 1.01, 22.44], [4.85, 0.21, 20.27], [2.22, 0.22, 20.16], [0.92, 2.48, 20.32], [3.53, 2.48, 20.16]], "largest_force_eV_per_A": 0.043}, "run_times": ["structure search with the learned potential PET-MAD and D3 (63 atoms): 167 s on 16 vCPUs (AMD EPYC).", "r²SCAN+rVV10 relaxation of a slab in our DFT code, 5 runs (24 to 63 atoms): 45 to 577 s each on 16 vCPUs (Intel Xeon).", "r²SCAN+rVV10 single point of a slab in our DFT code, 5 runs (24 to 63 atoms): 44 to 330 s each on 16 vCPUs (Intel Xeon)."]}